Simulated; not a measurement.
{"formula": "RbCON4H", "space_group": "P-1", "property": "phonon spectrum", "method": {"name": "harmonic phonons by finite displacements in r²SCAN", "program": "The DFT code for the forces and phonopy 4.13 for the dynamical matrices, with our own scripts for the force constants, their interpolation and the sums", "known_error": "In our tests of r²SCAN on insulators without moments, the highest optical frequency at Γ, without any longitudinal shift, was typically 1.3% from the measured one (91 crystals) and the entropy at 298 K 1.2% (62), with nine in ten within about 6 and 4%, but one soft polar mode was 30% too low. Those tests had phonopy's usual interpolation, and not this one, which hasn't been tested against measurement. It's least sure for the softest sound waves, which it can make too stiff or too soft, and so for the displacements, above all in layers, chains or molecules."}, "notes": ["The force constants are from frozen waves at 8 distinct wavevectors, on a superlattice that is at least 9 Å across. One further wave was calculated apart, and the interpolation doesn't use it.", "The LO–TO splitting is from Born charges and ε∞ found by perturbation theory with r²SCAN.", "The optical frequencies at Γ are without the shift of the longitudinal modes.", "The sums over the modes are given whether or not the crystal survives to each temperature, and leave out anharmonicity and thermal expansion.", "An instability between the calculated wavevectors could be missed, as could a weak one to a uniform strain.", "The Debye temperature is that of a Debye spectrum with the same mean frequency, and can lie far from the usual one, which rests on the sound waves.", "Wavevectors q are in the reciprocal axes of the conventional cell.", "The remaining notes are on the crystal's structure and ground state.", "The gap in r²SCAN is typically 20 to 30% too narrow, by our tests."], "caution": "Some of these results are doubtful; see the notes after them.", "values": {"has_imaginary_modes": null, "highest_frequency_cm-1": 2964, "optical_frequencies_at_gamma_cm-1": [42, 48, 68, 75, 80, 86, 90, 106, 107, 117, 126, 143, 147, 150, 152, 330, 342, 515, 516, 707, 710, 769, 774, 782, 783, 921, 944, 1000, 1001, 1067, 1068, 1114, 1114, 1176, 1179, 1287, 1290, 1313, 1314, 1518, 1520, 1688, 1690, 2852, 2853], "highest_longitudinal_frequency_at_gamma_cm-1": 2960, "frequencies_at_zone_boundary_cm-1": {"q = (0, 1/2, 0)": [17, 47, 53, 55, 62, 64, 78, 79, 87, 94, 99, 103, 123, 129, 131, 148, 148, 155, 330, 346, 515, 516, 707, 710, 769, 774, 783, 784, 920, 945, 1000, 1000, 1067, 1068, 1115, 1115, 1178, 1179, 1289, 1290, 1314, 1314, 1520, 1526, 1687, 1737, 2852, 2853], "q = (0, 0, 1/2)": [24, 29, 30, 36, 57, 66, 73, 80, 82, 96, 106, 108, 122, 125, 140, 147, 151, 161, 338, 340, 515, 516, 708, 710, 771, 775, 783, 783, 934, 941, 1000, 1001, 1067, 1068, 1113, 1116, 1177, 1178, 1289, 1289, 1312, 1316, 1516, 1524, 1682, 1707, 2852, 2854], "q = (0, 1/2, 1/2)": [36, 39, 46, 60, 66, 67, 72, 78, 83, 89, 102, 102, 120, 130, 143, 147, 152, 157, 334, 341, 515, 516, 708, 710, 771, 774, 783, 784, 934, 939, 999, 1001, 1067, 1068, 1113, 1116, 1177, 1179, 1289, 1290, 1313, 1316, 1520, 1524, 1699, 1706, 2852, 2854], "q = (1/2, 1/2, 0)": [38, 53, 55, 61, 70, 76, 76, 82, 99, 100, 101, 104, 116, 122, 136, 137, 195, 200, 332, 332, 527, 529, 712, 714, 768, 771, 781, 781, 920, 949, 1006, 1010, 1049, 1052, 1101, 1102, 1189, 1191, 1295, 1295, 1321, 1330, 1521, 1530, 1647, 1651, 2931, 2947], "q = (1/2, 1/2, 1/2)": [44, 54, 54, 57, 68, 69, 75, 84, 96, 102, 103, 105, 122, 123, 133, 138, 198, 199, 329, 335, 527, 529, 712, 714, 767, 772, 780, 782, 929, 939, 1008, 1009, 1050, 1051, 1101, 1102, 1190, 1190, 1295, 1296, 1325, 1328, 1524, 1527, 1643, 1654, 2936, 2940], "q = (1/2, 0, 1/2)": [44, 55, 63, 65, 68, 76, 83, 85, 91, 97, 100, 106, 117, 124, 126, 128, 197, 207, 329, 335, 527, 528, 712, 714, 767, 772, 780, 781, 929, 940, 1007, 1009, 1050, 1051, 1100, 1103, 1189, 1191, 1295, 1296, 1325, 1328, 1524, 1525, 1643, 1651, 2936, 2947], "q = (1/2, 0, 0)": [44, 56, 60, 64, 70, 70, 76, 87, 94, 97, 100, 105, 120, 122, 127, 134, 202, 203, 332, 333, 526, 530, 712, 714, 768, 771, 780, 781, 920, 948, 1008, 1008, 1048, 1053, 1100, 1103, 1189, 1190, 1295, 1296, 1321, 1331, 1523, 1527, 1645, 1649, 2928, 2957]}, "dispersion_cm-1": {"(ζ, 0, 0)": {"ζ = 0": [0, 0, 0, 42, 48, 68, 75, 81, 90, 92, 106, 114, 117, 128, 143, 147, 152, 160, 330, 342, 515, 517, 707, 710, 769, 774, 783, 783, 921, 944, 1000, 1001, 1068, 1086, 1114, 1115, 1177, 1179, 1288, 1290, 1313, 1318, 1519, 1520, 1689, 1690, 2853, 2950], "ζ = 1/4*": [26, 39, 52, 64, 67, 71, 77, 89, 96, 98, 110, 118, 124, 128, 135, 144, 157, 174, 330, 338, 520, 523, 709, 712, 768, 773, 781, 782, 921, 947, 1004, 1005, 1060, 1069, 1106, 1108, 1184, 1185, 1291, 1293, 1317, 1325, 1519, 1524, 1666, 1672, 2890, 2954], "ζ = 1/2": [44, 56, 60, 64, 70, 70, 76, 87, 94, 97, 100, 105, 120, 122, 127, 134, 202, 203, 332, 333, 526, 530, 712, 714, 768, 771, 780, 781, 920, 948, 1008, 1008, 1048, 1053, 1100, 1103, 1189, 1190, 1295, 1296, 1321, 1331, 1523, 1527, 1645, 1649, 2928, 2957]}, "(0, ζ, 0)": {"ζ = 0": [0, 0, 0, 42, 48, 68, 75, 82, 89, 90, 106, 117, 125, 132, 147, 148, 150, 152, 330, 342, 515, 516, 707, 710, 769, 774, 783, 784, 921, 944, 1000, 1001, 1067, 1068, 1114, 1115, 1178, 1179, 1289, 1290, 1313, 1315, 1520, 1526, 1690, 1736, 2853, 2853], "ζ = 1/4*": [12, 28, 46, 51, 55, 67, 71, 75, 84, 95, 103, 118, 123, 127, 141, 147, 149, 154, 330, 344, 515, 516, 707, 710, 769, 774, 783, 784, 921, 944, 1000, 1001, 1067, 1068, 1114, 1115, 1178, 1179, 1289, 1290, 1313, 1315, 1520, 1526, 1688, 1736, 2852, 2853], "ζ = 1/2": [17, 47, 53, 55, 62, 64, 78, 79, 87, 94, 99, 103, 123, 129, 131, 148, 148, 155, 330, 346, 515, 516, 707, 710, 769, 774, 783, 784, 920, 945, 1000, 1000, 1067, 1068, 1115, 1115, 1178, 1179, 1289, 1290, 1314, 1314, 1520, 1526, 1687, 1737, 2852, 2853]}, "(0, 0, ζ)": {"ζ = 0": [0, 0, 0, 42, 48, 68, 75, 83, 90, 93, 106, 113, 117, 134, 147, 148, 152, 155, 336, 342, 515, 516, 708, 710, 772, 774, 782, 783, 932, 944, 1000, 1002, 1067, 1068, 1114, 1115, 1177, 1179, 1288, 1290, 1313, 1314, 1519, 1520, 1690, 1693, 2852, 2853], "ζ = 1/4*": [15, 17, 29, 41, 45, 70, 73, 83, 87, 99, 100, 111, 120, 129, 144, 147, 152, 158, 337, 342, 515, 516, 708, 710, 772, 775, 783, 783, 933, 942, 1000, 1001, 1067, 1068, 1113, 1116, 1177, 1179, 1288, 1290, 1313, 1315, 1517, 1523, 1684, 1702, 2852, 2854], "ζ = 1/2": [24, 29, 30, 36, 57, 66, 73, 80, 82, 96, 106, 108, 122, 125, 140, 147, 151, 161, 338, 340, 515, 516, 708, 710, 771, 775, 783, 783, 934, 941, 1000, 1001, 1067, 1068, 1113, 1116, 1177, 1178, 1289, 1289, 1312, 1316, 1516, 1524, 1682, 1707, 2852, 2854]}}, "density_of_states": {"bin_width_cm-1": 200, "percent_of_modes": [37, 4, 4, 12, 4, 16, 8, 4, 4, 0, 0, 0, 0, 0, 4]}, "mean_frequency_cm-1": 750, "mean_frequency_by_element_cm-1": {"Rb": 74, "C": 962, "O": 468, "N": 706, "H": 1674}, "debye_temperature_of_the_mean_frequency_K": 1439, "widest_gap_cm-1": 1115, "branch_groups": [{"branches": 18, "range_cm-1": [0, 207], "kinetic_energy_percent": {"N": 44, "Rb": 33, "O": 16}}, {"branches": 2, "range_cm-1": [329, 346], "kinetic_energy_percent": {"N": 65, "O": 29}}, {"branches": 2, "range_cm-1": [515, 530], "kinetic_energy_percent": {"N": 44, "O": 40, "C": 13}}, {"branches": 2, "range_cm-1": [707, 714], "kinetic_energy_percent": {"N": 92}}, {"branches": 4, "range_cm-1": [767, 785], "kinetic_energy_percent": {"C": 38, "N": 33, "O": 27}}, {"branches": 2, "range_cm-1": [920, 949], "kinetic_energy_percent": {"H": 90}}, {"branches": 2, "range_cm-1": [999, 1010], "kinetic_energy_percent": {"N": 83, "C": 14}}, {"branches": 2, "range_cm-1": [1048, 1087], "kinetic_energy_percent": {"N": 86, "H": 10}}, {"branches": 2, "range_cm-1": [1100, 1116], "kinetic_energy_percent": {"N": 92}}, {"branches": 2, "range_cm-1": [1176, 1191], "kinetic_energy_percent": {"N": 92}}, {"branches": 2, "range_cm-1": [1287, 1296], "kinetic_energy_percent": {"N": 91}}, {"branches": 2, "range_cm-1": [1312, 1331], "kinetic_energy_percent": {"N": 49, "C": 48}}, {"branches": 2, "range_cm-1": [1516, 1530], "kinetic_energy_percent": {"H": 60, "N": 16, "C": 15}}, {"branches": 2, "range_cm-1": [1643, 1737], "kinetic_energy_percent": {"C": 58, "H": 17, "O": 16}}, {"branches": 2, "range_cm-1": [2852, 2964], "kinetic_energy_percent": {"H": 90, "N": 10}}], "zero_point_energy_meV_per_atom": 139.5, "vibrational_free_energy_meV_per_atom": {"50 K": 139, "100 K": 136, "200 K": 124, "298 K": 107, "600 K": 30, "1000 K": -117}, "vibrational_entropy_J_per_K_mol_atoms": {"50 K": 3.3, "100 K": 8.0, "200 K": 14.4, "298 K": 19.0, "600 K": 29.9, "1000 K": 40.2}, "isochoric_heat_capacity_J_per_K_mol_atoms": {"50 K": 5.2, "100 K": 8.1, "200 K": 10.5, "298 K": 12.8, "600 K": 18.4, "1000 K": 21.7}, "isochoric_specific_heat_at_298_K_J_per_g_K": 0.602, "mean_on_site_force_constant_N_per_m": {"Rb": 33, "C": 863, "O": 395, "N": 636, "H": 210}, "rms_displacement_along_one_axis_at_298_K_Å": null, "rms_displacement_along_one_axis_at_0_K_Å": null, "rms_displacement_by_axis_at_298_K_Å": null}, "structure": {"cell": {"a": 4.915, "b": 7.229, "c": 7.417, "alpha": 64.48, "beta": 72.08, "gamma": 89.65}, "sites": [["Rb", "2i", 0.1151, 0.4226, 0.2714], ["C", "2i", 0.3817, 0.9154, 0.7825], ["O", "2i", 0.3362, 0.7252, 0.8359], ["N", "2i", 0.1853, 0.0505, 0.7544], ["N", "2i", 0.3093, 0.2421, 0.6971], ["N", "2i", 0.37, 0.9677, 0.2603], ["N", "2i", 0.4257, 0.7722, 0.3104], ["H", "2i", -0.0289, 0.0243, 0.7644]], "relaxed_in": "r²SCAN", "starting_structure": "a measured one from the Crystallography Open Database"}, "ground_state": {"method": "r²SCAN", "program": "dft", "energy_above_hull_meV_per_atom": 208, "magnetic_order": "none"}, "notes_on_the_results": {"notes": ["For the interpolation, each force constant, apart from the dipoles' part, which is summed by Ewald's method, is shared among its pair's periodic images, with weights that fall as the seventh power of their distance, and the shares are then adjusted to meet Born and Huang's conditions of rotational invariance and zero stress. That leaves the modes at the superlattice's own wavevectors as they were calculated.", "Calculated apart, the lowest mode is 22 cm⁻¹ at q = (1/8, 0, 1/4), where the interpolation gives 21.", "The zone's boundary is listed only where a wave doubles the cell. The softest mode there has 66% of its kinetic energy on Rb, 18% on N and 15% on O, and moves the atoms mostly along c. O moves furthest.", "A mode at Γ or on the zone's boundary is too soft, beside the calculation's noise, to be sure of its frequency or that it's real, so the displacements are unsettled and may be far off, and the sums at 50 to 200 K are less sure than the rest.", "The dispersion's lines are in the reciprocal axes of the conventional cell, and run from Γ up to the wave that doubles the primitive cell. A point with * is interpolated, which is least sure for the lowest branches, and can make a real mode imaginary, or an imaginary one real. At ζ = 0 the longitudinal modes have their shift for that direction. On a superlattice under 10 Å across, a low mode with * can be off by half or more, as one was in our test of HfVGe."]}, "run_times": {"this_property": ["r²SCAN single point, 50 runs (16 atoms): from 12 s (64 k-points) to 21 s (96 k-points) on 4 vCPUs (AMD EPYC), summing to 12 min.", "r²SCAN single point, 192 runs: from 6 s (32 atoms, 32 k-points) to 1.9 min (128 atoms, 12 k-points) on 16 vCPUs, summing to 55 min.", "r²SCAN DFPT permittivity and Born charges with their ground state (16 atoms, 45 k-points, further k-points of its own for the field's response): 10 s on 16 vCPUs (Intel Xeon).", "phonopy, phonon spectrum and thermal properties from given force constants (16 atoms): 7 s on 4 vCPUs (AMD EPYC).", "phonopy, phonon spectrum and thermal properties from given force constants (16 atoms): 72 s on 1 vCPU (Intel Xeon).", "phonopy, phonon density of states from given force constants (16 atoms): 27 s on 1 vCPU (Intel Xeon).", "phonopy, phonon dispersion from given force constants (16 atoms): 1 s on 1 vCPU (Intel Xeon).", "Together these used 16 vCPU-hours."]}}